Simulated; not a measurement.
{"formula": "VBO3", "space_group": "R-3c", "property": "relaxed structure and ground state", "method": {"name": "LDA", "program": "dft", "in_general": "The crystal is relaxed with density functional theory in a plane-wave PAW code, using LDA, the local density approximation, with spin. DFT starts from a learned potential's guess (PET-MAD or PET-OMat) where that lies near the starting structure, and from the starting structure too where the guess goes far. A few collinear magnetic orders are tried wherever a moment survives, and the relaxation keeps the starting symmetry unless such an order lowers it. All this is at 0 K, for perfectly ordered crystals, without zero-point energy, spin–orbit coupling, a Hubbard U or long-range dispersion forces.", "caveats": ["The ground state's runs didn't search the filling of the open d or f shell, so a state of lower energy, perhaps with a gap, may have been missed.", "Its PAW files were made for PBE, and in tests two programs' LDA formation energies typically differed by 0.01 eV per atom, and by 0.02 in oxides."]}, "notes": ["The V ions lie on a symmetry axis with their d level partly filled, and no run started from a Jahn–Teller distortion that alternates from ion to ion. So LDA could have missed a gap that needs such a distortion, or an order of the orbitals or charges."], "structure": {"cell": {"a": 4.558, "c": 14.166}, "sites": [["V", "6b", 0, 0, 0], ["B", "6a", 0, 0, 0.25], ["O", "18e", 0.3015, 0, 0.25]], "relaxed_in": "LDA", "starting_structure": "a measured one from the Crystallography Open Database", "before_relaxation": {"space_group": "R-3c", "cell": {"a": 4.62, "c": 14.509}, "sites": [["V", "6b", 0, 0, 0], ["B", "6a", 0, 0, 0.25], ["O", "18e", 0.3003, 0, 0.25]]}}, "values": {"volume_Å3_per_atom": 8.5, "density_g_per_cm3": 4.29, "formation_energy_eV_per_atom": -2.597, "band_gap_eV": 0.0, "magnetic_order": "ferromagnetic", "net_spin_moment_μB_per_formula_unit": 2.0, "largest_atomic_spin_moment_μB": 1.52}, "measured": ["Measured at an unlisted temperature: a = 4.620 Å and c = 14.509 Å (Huppertz and Haberer, Zeitschrift für Naturforschung B 63, 713, 2008; COD 7209472). That crystal was made under high pressure. The relaxed volume is 5.0% smaller. In the measured cell, the relaxed fractional coordinates put every atom within 0.01 Å of its measured place."], "notes_on_the_results": {"notes": ["Relaxed VBO₃: space group R-3c, 10 atoms in the primitive cell, 8.50 Å³ per atom, 4.29 g/cm³", "Neighbours: V has 6 O at 1.99 Å [VO₆ octahedron]. B has 3 O at 1.37 Å. O has 1 B at 1.37 Å and 2 V at 1.99 Å. The shortest V–V distance is 3.54 Å.", "Formation energy: −2.597 eV per atom, from bcc V (space group Im-3m), α-rhombohedral B (space group R-3m) and O₂ molecules.", "Magnetism: ferromagnetic, with a net moment of 2.00 μB per formula unit (μ₀M = 0.549 T). The moments within atomic spheres, whose radii are about 0.4 of each atom's shortest bond and so grow with it, are V 1.52 μB.", "This is the lowest state found from eight collinear starts. On the structure relaxed from parallel spins, rougher runs with fewer k-points give the states these energies in meV per V, by the share of V–V pairs that are opposed: parallel, 0; 1/6 at 3.54 Å and 1/3 at 4.56 Å, +26; 1/3 at 3.54 Å and 2/3 at 4.56 Å, +59; half at 3.54 Å and none at 4.56 Å, +73; all at 3.54 Å and none at 4.56 Å, +190. With each relaxed and with the full k-points, the best other state of short period lies 56 meV per V higher. An order that turns over less often, as with two layers up and two down, or unevenly, as with one spin in four, lies closer to parallel spins, at +25 meV per V with the full k-points, but isn't counted as the best other state. The list leaves out further states, from +74 up.", "Band gap (LDA): none, so it is a metal. The density of states at the Fermi level, averaged over about 0.1 eV, is 0.34 per eV per atom. Its spin polarisation is 100%, in favour of the majority spin. It is a half-metal: the minority spin has a gap of 3.83 eV, with the Fermi level 3.09 eV above the gap's lower edge."]}, "run_times": {"this_calculation": ["The learned potential PET-OMat, first guess at the structure, which DFT may not use (10 atoms): 8 s on 4 vCPUs (AMD EPYC).", "LDA single point, 12 runs: from 4 s (10 atoms, 100 k-points, spin-polarised) to 18 s (10 atoms, 1,600 k-points, spin-polarised) on 4 vCPUs, summing to 1.8 min.", "LDA single point, 3 runs (spin-polarised): from 14 s (40 atoms, 64 k-points, light settings) to 49 s (20 atoms, 540 k-points) on 16 vCPUs, summing to 1.7 min.", "LDA relaxation, 3 runs (spin-polarised): from 11 s (10 atoms, 448 k-points, 6 steps) to 34 s (40 atoms, 112 k-points, 5 steps) on 16 vCPUs, summing to 58 s.", "LDA single point with band energies, 3 runs (10 atoms, 1,600 k-points, spin-polarised): from 5 s (bands at 26 k-points) to 35 s (bands at 27 k-points) on 16 vCPUs, summing to 53 s.", "Together these used 64 vCPU-minutes."]}}